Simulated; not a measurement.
{"formula": "WPt2", "space_group": "Immm", "property": "shifts of the vibrations at Γ with pressure", "method": {"name": "harmonic modes at Γ, from force constants by perturbation theory in r²SCAN, in cells with 2% less and more volume, with the shape and atoms relaxed", "program": "The DFT code, with our own scripts for the modes and their slopes", "known_error": "In our only test on a metal, Sb, the slope was nearly twice the measured one, while in 14 insulators without moments, half of 62 measured slopes, all under 10 cm⁻¹ per GPa, were met within 0.4."}, "notes": ["A Grüneisen parameter is −d ln ν/d ln V, and a slope is that times the frequency over the bulk modulus, both at zero pressure and 0 K.", "In our tests, two codes' Grüneisen parameters differed by up to 0.15 for lines above 170 cm⁻¹, and mostly by up to 0.4 for those from 90 to 150, and none under 90 was compared. For a line near 90 cm⁻¹ that pressure softens fast, they were −5.9 and −4.4.", "The k-points can move a metal's low modes far: in our tests a denser mesh raised one by half in one metal, and made a large imaginary one real in another.", "The values leave out spin–orbit coupling."], "caution": "Some of these results are doubtful; see the notes after them.", "structure": {"cell": {"a": 2.773, "b": 3.954, "c": 8.3}, "sites": [["W", "2a", 0, 0, 0], ["Pt", "4i", 0, 0, 0.3369]], "relaxed_in": "r²SCAN", "starting_structure": "a calculated one from the Materials Project"}, "values": {"highest_mode_slope_cm-1_per_GPa": 1.2, "highest_mode_gruneisen_parameter": 2.1, "least_gruneisen_parameter_of_modes_from_50_cm-1": 2.1, "modes": [{"frequency_cm-1": 110, "symmetry": "B2g", "allowed_in": "Raman", "gruneisen_parameter": 2.4, "slope_cm-1_per_GPa": 0.8, "kinetic_energy_and_motion": "Pt 100%"}, {"frequency_cm-1": 115, "symmetry": "B3u", "allowed_in": "infrared", "gruneisen_parameter": 2.5, "slope_cm-1_per_GPa": 0.9, "kinetic_energy_and_motion": "W 68%, Pt 32%"}, {"frequency_cm-1": 133, "symmetry": "B1u", "allowed_in": "infrared", "gruneisen_parameter": 3.8, "slope_cm-1_per_GPa": 1.6, "kinetic_energy_and_motion": "W 68%, Pt 32%"}, {"frequency_cm-1": 152, "symmetry": "B2u", "allowed_in": "infrared", "gruneisen_parameter": 3.0, "slope_cm-1_per_GPa": 1.5, "kinetic_energy_and_motion": "W 68%, Pt 32%"}, {"frequency_cm-1": 165, "symmetry": "B3g", "allowed_in": "Raman", "gruneisen_parameter": 2.7, "slope_cm-1_per_GPa": 1.4, "kinetic_energy_and_motion": "Pt 100%"}, {"frequency_cm-1": 188, "symmetry": "Ag", "allowed_in": "Raman", "gruneisen_parameter": 2.1, "slope_cm-1_per_GPa": 1.2, "kinetic_energy_and_motion": "Pt 100%"}], "bulk_modulus_GPa": 314, "percent_change_of_axes_for_1_percent_of_volume": {"a": 0.36, "b": 0.3, "c": 0.35}}, "ground_state": {"method": "r²SCAN", "program": "dft", "energy_above_hull_meV_per_atom": 0, "magnetic_order": "none"}, "notes_on_the_results": {"notes": ["If it's really a metal, free electrons largely hide the infrared lines.", "A separate calculation of its harmonic spectrum, by frozen waves, found no imaginary mode at its own wavevectors."]}, "run_times": {"this_property": ["r²SCAN relaxation in a fixed cell, 8 runs (3 atoms, 4,608 k-points): from 6 s (1 step) to 22 s (3 steps) on 16 vCPUs (AMD EPYC), summing to 2.4 min.", "r²SCAN DFPT Γ-point phonons with their ground state, 3 runs (3 atoms, 4,608 k-points): 3.5 to 3.6 min each on 16 vCPUs (AMD EPYC), summing to 11 min.", "Together these used 3.4 vCPU-hours."]}}